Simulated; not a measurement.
{"formula": "CaSiAs2", "space_group": "C2/c", "property": "Bader charges", "method": {"name": "r²SCAN, with Bader's analysis of the density", "program": "our DFT code", "known_error": "In our tests on over 100 crystals, our DFT code's and VASP's mean charges of an element differed by 0.01 e in the median, and by about 0.3 e at most, in perchlorates, where our DFT code's match a calculation with all the electrons."}, "notes": ["Sites are numbered by element in the order of the structure's list, and are given only where an element's atoms differ by 0.05 e or more.", "A Bader charge is not an oxidation state: in a salt it's usually smaller, and in an alloy it also counts how the atoms share the space.", "Our own script averages the atoms' charges, and gives any maximum of the density on a bond between two like atoms of a non-metal or metalloid to those atoms.", "The remaining notes are on the crystal's structure and ground state.", "The gap in r²SCAN is typically 20 to 30% too narrow, by our tests."], "structure": {"cell": {"a": 10.683, "b": 10.472, "c": 13.838, "beta": 100.83}, "sites": [["Ca", "8f", 0.0079, 0.1664, 0.3897], ["Ca", "8f", 0.2033, 0.4594, 0.1249], ["Si", "8f", 0.1021, 0.1865, 0.6535], ["Si", "8f", 0.1417, 0.4381, 0.8439], ["As", "4e", 0, 0.4126, 0.25], ["As", "4e", 0, 0.9448, 0.25], ["As", "8f", 0.0178, 0.3415, 0.9482], ["As", "8f", 0.1852, 0.0389, 0.5528], ["As", "8f", 0.2413, 0.1964, 0.2433]], "relaxed_in": "r²SCAN", "starting_structure": "a calculated one from the Alexandria database"}, "values": {"mean_charges_e": {"Ca": 1.47, "Si": 1.3, "As": -1.39}, "charges_of_unlike_sites_e": {"Si1": 1.4, "Si2": 1.21, "As1": -1.29, "As2": -1.53, "As3": -1.32, "As4": -1.42, "As5": -1.39}, "mean_basin_volumes_Å3": {"Ca": 14.9, "Si": 13.1, "As": 33.5}}, "ground_state": {"method": "r²SCAN", "program": "our DFT code", "energy_above_hull_meV_per_atom": 68, "magnetic_order": "none"}, "run_times": {"this_property": ["Our DFT code, r²SCAN single point with Bader charges (32 atoms, 50 k-points): 29 s on 16 vCPUs (Intel Xeon)."]}}